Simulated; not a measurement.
{"material": "amorphous Zn₇₉Al₂₁ oxide", "nominal_atomic_percent": {"Al": 9.98, "O": 52.49, "Zn": 37.53}, "how_its_cells_were_made": "The learned potential PET-MAD-S 1.6 cooled 6 melts of about 100 atoms (starting temperature 2900 to 3500 K) at 63 to 230 K/ps, with its pressure corrected to DFT's, to 45% of their starting temperature, and then to 300 K in a few ps. VASP, in r²SCAN+rVV10 without spin, then relaxed each glass's atoms and volume at 0 K. Springs kept the hot anions from pairing. So fast a quench leaves more disorder than a real glass has, and the composition may really crystallise or unmix.", "cell": "Number 2 of 6. One cell's values scatter about the glass's.", "atoms_in_the_cell": {"Al": 10, "O": 52, "Zn": 37}, "structure": {"method": "A learned potential's quench, last relaxed in r²SCAN+rVV10 by our DFT code.", "cubic_cell_side_angstrom": 10.608, "positions_angstrom": {"Al": [[4.43, 7.63, 10.59], [10.01, 2.4, 5.14], [8.55, 5.0, 6.23], [9.27, 1.44, 9.8], [3.38, 10.38, 6.57], [1.8, 6.39, 3.85], [7.44, 3.21, 0.84], [3.16, 0.61, 1.95], [9.54, 6.99, 4.06], [2.32, 3.8, 5.35]], "O": [[7.51, 9.66, 2.44], [5.07, 7.78, 4.76], [5.51, 6.78, 9.44], [8.35, 0.54, 8.64], [6.24, 1.95, 0.92], [2.51, 7.63, 2.88], [8.76, 3.66, 5.07], [1.54, 10.55, 2.2], [9.84, 1.1, 3.92], [1.57, 4.55, 6.75], [6.91, 5.6, 6.26], [4.64, 3.56, 9.02], [0.17, 6.04, 3.23], [0.48, 6.97, 8.66], [10.2, 8.65, 3.99], [4.28, 5.73, 6.95], [7.96, 8.19, 10.52], [6.79, 8.52, 7.5], [1.68, 7.16, 5.46], [9.16, 4.35, 7.75], [10.12, 5.67, 0.26], [6.38, 1.77, 3.8], [6.52, 2.61, 6.78], [4.84, 0.12, 5.63], [4.84, 9.3, 10.17], [9.52, 6.37, 5.72], [10.04, 1.9, 6.81], [2.77, 7.24, 10.25], [2.67, 4.9, 4.01], [3.3, 8.76, 7.28], [3.86, 4.28, 1.15], [5.2, 7.23, 1.59], [0.29, 1.88, 9.25], [3.11, 1.91, 3.14], [3.51, 0.94, 7.89], [0.83, 3.21, 1.62], [1.63, 10.06, 9.29], [10.51, 8.64, 0.85], [9.63, 0.71, 0.73], [5.87, 4.73, 3.84], [3.13, 1.36, 0.34], [6.74, 4.8, 0.73], [8.41, 2.96, 9.99], [8.62, 3.37, 2.16], [3.87, 3.05, 5.79], [4.48, 10.21, 2.42], [1.93, 10.53, 5.57], [1.04, 2.79, 4.73], [1.73, 4.19, 9.36], [10.36, 9.37, 7.17], [7.73, 10.12, 5.54], [7.98, 6.88, 3.29]], "Zn": [[8.79, 9.6, 1.02], [4.79, 2.27, 7.56], [5.92, 6.74, 7.55], [4.58, 2.7, 0.25], [8.77, 10.04, 3.92], [5.24, 5.23, 2.07], [0.5, 0.38, 7.84], [0.75, 8.97, 5.61], [3.55, 10.56, 9.53], [1.99, 8.26, 8.68], [9.78, 7.5, 10.05], [5.33, 4.39, 5.78], [4.29, 8.39, 3.01], [7.35, 3.46, 3.7], [8.5, 9.62, 7.3], [1.43, 5.9, 10.19], [6.02, 9.14, 5.76], [6.53, 8.83, 9.37], [0.46, 3.37, 7.88], [6.22, 0.5, 2.24], [1.64, 2.65, 10.51], [8.22, 2.31, 7.6], [7.14, 7.69, 1.71], [2.57, 3.69, 2.44], [10.13, 4.72, 1.96], [6.76, 1.13, 5.59], [3.56, 7.3, 6.05], [1.45, 0.96, 4.03], [10.06, 1.94, 2.19], [5.57, 4.96, 9.86], [9.24, 4.68, 9.6], [0.53, 6.3, 6.86], [0.96, 8.64, 2.45], [0.8, 10.31, 0.33], [4.51, 1.71, 4.41], [3.17, 4.68, 8.15], [6.5, 6.49, 4.45]]}}, "density": {"method": "The volume that VASP's r²SCAN+rVV10 gave after the learned potential's quench.", "known_error": "It was 4% from the measured density (root mean square) in 45 oxide glasses and dense films.", "g_per_cm3": 4.9}, "thermal_conductivity": {"method": "Calculated by the harmonic theory of Allen and Feldman, in r²SCAN+rVV10 without spin, by our plane-wave PAW DFT code. That relaxed the cell's atoms again at its volume, to 0.003 eV/Å, and found its force constants by perturbation theory, at 500 eV and Γ. They were interpolated to 4×4×4 wavevectors, with the long-ranged forces of the Born charges. A mode's diffusivity sums its couplings to the others by the heat flux, and we gave that sum's delta function a Gaussian's standard deviation of 1.1 meV, which is four spacings of the lower half of the modes. The modes have Bose–Einstein statistics, and the structure is frozen at every temperature. Anharmonicity, the long free paths of sound waves, any electrons' heat and a film's interfaces are left out.", "known_error": "It usually reads low, and it failed its check on films. For about 55 bulk oxide glasses at room temperature, it gave a median 0.8 of the measured value, and 0.65 to 1.1 for eight in ten. About a quarter of those were measured as diffusivities, which we multiplied by our own heat capacities. For 19 oxide and nitride films the median was 0.8 too, but that range was 0.5 to 1.6, and it predicted the changes between one laboratory's films no better than assuming none. In–Zn and In–Ga–Zn oxides read 0.45 to 0.75, and no oxide of Hf or Zr could be checked. Other temperatures are nearly unchecked, and the cold values can be much lower still, as Si₃N₄'s was at 100 K.", "at_300_k_w_per_m_k": 0.699, "along_x_y_and_z_at_300_k_w_per_m_k": [0.736, 0.674, 0.688], "by_temperature_w_per_m_k": {"100 K": 0.418, "150 K": 0.533, "200 K": 0.61, "250 K": 0.662, "300 K": 0.699, "400 K": 0.745, "500 K": 0.77, "600 K": 0.785}}, "dielectric_response": {"method": "Perturbation theory in r²SCAN+rVV10 by our DFT code, on a shifted 2×2×2 mesh, with the ions' part from the harmonic modes at Γ. One soft mode can dominate that part in a cell.", "known_error": "These weren't themselves checked against measurements. In 356 oxide cells both constants were a median 2% above those of a method in VASP, whose static constant erred by about 25% against measured oxides. That one was 1.6 to 1.8 times too high for five of nine films with much La or Zr, and only 0.4 to 0.6 of the four highest measured constants, those of Nb₂O₅, SrTa₂O₆, LaLuO₃ and a bismuth borate.", "electronic_dielectric_constant": 3.69, "static_dielectric_constant": 10.2, "mean_born_charges_e": {"Al": 2.6, "O": -1.96, "Zn": 2.06}}, "notes_on_the_results": {"remarks": ["1 of the 6 melts showed Bragg peaks at first, and ended amorphous only when cooled again, faster."]}, "run_times": ["r²SCAN+rVV10 relaxation, perturbation theory with a field and Allen–Feldman sums in our DFT code (99 atoms): 425 s on 16 vCPUs (AMD EPYC)."]}